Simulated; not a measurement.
{"formula": "Rb2Cu3PuF12", "space_group": "P-1", "property": "electric field gradients and quadrupole couplings", "method": {"name": "r²SCAN+U (U = 1 eV on Pu)", "program": "dft", "known_error": "In our tests on 74 crystals, none a known magnet or with a U, 83 quadrupole couplings lay typically 10% from the measured ones, but small ones can be far off, and in four salts with nearly degenerate d orbitals Fe's Mössbauer splittings were mostly 1.6 to 3 times too large."}, "notes": ["The gradients are for atoms at rest. Vzz is the tensor's principal value of largest size. A coupling is the size of eQVzz/h, for the isotope's tabulated quadrupole moment Q (Stone, IAEA, INDC(NDS)-0833, 2021). A site's number counts its element's sites in the structure's order.", "Spin–orbit coupling is left out, which can move the gradients at and beside Pu. In our tests it moved some heavy elements' by next to nothing, and Bi's in Bi₂Se₃ by over half.", "The gradients are those of the magnetic state, whose order, uneven filling of the orbitals or slight distortion can give a site a gradient or an asymmetry that the structure's symmetry forbids. Where it makes a site's atoms differ, the largest is given. An NQR line leaves out the hyperfine field of that order, which would split it.", "The remaining notes are on the crystal's structure and ground state.", "The crystal's structure is within 0.1 Å of space group C2/m.", "r²SCAN+U can choose the wrong magnetic order, or give one to a crystal that really has none."], "caution": "The crystal's structure or ground state is in some doubt; see the notes after the results.", "values": {"sites": {"Rb": {"Vzz_1e21_V_per_m2": -0.37, "asymmetry": 0.52, "isotope": "87Rb", "quadrupole_coupling_size_MHz": 1.2, "highest_NQR_line_MHz": 0.625}, "Cu1": {"Vzz_1e21_V_per_m2": -19.8, "asymmetry": 0.03, "Vzz_axis": "at 90° to its shortest bond (to F)", "isotope": "63Cu", "quadrupole_coupling_size_MHz": 105, "highest_NQR_line_MHz": 52.7}, "Cu2": {"Vzz_1e21_V_per_m2": -21.3, "asymmetry": 0.21, "Vzz_axis": "at 89° to its shortest bond (to F)", "isotope": "63Cu", "quadrupole_coupling_size_MHz": 113, "highest_NQR_line_MHz": 57.0}, "Cu3": {"Vzz_1e21_V_per_m2": -20.5, "asymmetry": 0.15, "Vzz_axis": "at 90° to its shortest bond (to F)", "isotope": "63Cu", "quadrupole_coupling_size_MHz": 109, "highest_NQR_line_MHz": 54.8}, "Pu": {"Vzz_1e21_V_per_m2": null}, "F1": {"Vzz_1e21_V_per_m2": 12.8, "asymmetry": 0.19}, "F2": {"Vzz_1e21_V_per_m2": 4.44, "asymmetry": 0.3}, "F3": {"Vzz_1e21_V_per_m2": 3.37, "asymmetry": 0.39}, "F4": {"Vzz_1e21_V_per_m2": 13.0, "asymmetry": 0.22}, "F5": {"Vzz_1e21_V_per_m2": 11.5, "asymmetry": 0.29}, "F6": {"Vzz_1e21_V_per_m2": 3.49, "asymmetry": 0.37}}}, "structure": {"cell": {"a": 7.187, "b": 7.194, "c": 7.947, "alpha": 90.06, "beta": 116.86, "gamma": 119.92}, "sites": [["Rb", "2i", 0.3362, 0.4601, 0.7086], ["Cu", "1a", 0, 0, 0], ["Cu", "1c", 0, 0.5, 0], ["Cu", "1d", 0.5, 0, 0], ["Pu", "1f", 0.5, 0, 0.5], ["F", "2i", 0.0927, 0.2959, 0.0003], ["F", "2i", 0.2407, 0.6459, 0.3357], ["F", "2i", 0.2717, 0.1244, 0.3404], ["F", "2i", 0.276, 0.0799, 0.9725], ["F", "2i", 0.3, 0.7013, 1], ["F", "2i", 0.3093, 0.8769, 0.6614]], "relaxed_in": "r²SCAN+U (U = 1 eV on Pu)", "starting_structure": "a calculated one from the Alexandria database"}, "ground_state": {"method": "r²SCAN+U", "program": "dft", "energy_above_hull_meV_per_atom": 62, "magnetic_order": "ferrimagnetic"}, "notes_on_the_results": {"notes": ["In 10²¹ V/m², Vzz comes out as −74.0 (asymmetry 0.57) at Pu. That isn't given as a value, since the f shell may be partly filled, and this calculation can't be relied on for which of its orbitals are filled.", "By Löwdin's projections, Cu1's d orbitals hold 9.18 electrons, and dxy + dx²−y² − (dxz + dyz)/2 − dz² is −0.72, with z along the axis of Vzz; Cu2's d orbitals hold 9.17 electrons, and dxy + dx²−y² − (dxz + dyz)/2 − dz² is −0.73, with z along the axis of Vzz; Cu3's d orbitals hold 9.17 electrons, and dxy + dx²−y² − (dxz + dyz)/2 − dz² is −0.73, with z along the axis of Vzz. These counts move charge from anions to cations, so they compare only between sites with like neighbours, and to about 0.03 electron. A positive imbalance makes Vzz more positive, but uneven p orbitals, which aren't counted, often outweigh it.", "The remaining notes are on the crystal's structure and ground state.", "The crystal's relaxation began in space group R-3m with 18 atoms in the primitive cell, and didn't keep that symmetry.", "The ground state's moments on plutonium are the spins alone, without the orbital moments that spin–orbit coupling brings. The real moments on plutonium, and their order, may be quite different, or they may vanish.", "Against the structure on which the magnetic orders were first compared, the lowest one's relaxation shifts atoms by up to 0.04 Å.", "The electrons with a U may settle in several states, and this is the lowest that a search found in this cell. An order of f orbitals can distort a crystal far more here than it really does.", "The crystal has moments on Cu, which has no U, and in our tests on such compounds the gap in r²SCAN+U was typically a third of HSE06's."]}, "run_times": {"this_property": ["r²SCAN+U single point with electric field gradients (18 atoms, 144 k-points, spin-polarised): 3.0 min on 16 vCPUs (Intel Xeon).", "r²SCAN+U single point (18 atoms, 144 k-points, spin-polarised): 95 s on 16 vCPUs (Intel Xeon).", "Together these used 73 vCPU-minutes."]}}